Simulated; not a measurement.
{"formula": "ZrTa2Ga2", "space_group": "P4/mbm", "property": "Bader charges", "method": {"name": "r²SCAN, with Bader's analysis of the density", "program": "our DFT code", "known_error": "In our tests on over 100 crystals, our DFT code's and VASP's mean charges of an element differed by 0.01 e in the median, and by about 0.3 e at most, in perchlorates, where our DFT code's match a calculation with all the electrons."}, "notes": ["A Bader charge is not an oxidation state: in a salt it's usually smaller, and in an alloy it also counts how the atoms share the space.", "Our own script averages the atoms' charges, and gives any maximum of the density on a bond between two like atoms of a non-metal or metalloid to those atoms.", "Electrons between the atoms, as in an electride, count as an atom's unless the density has a maximum there.", "The values leave out spin–orbit coupling."], "values": {"mean_charges_e": {"Zr": 1.23, "Ta": 0.49, "Ga": -1.1}, "mean_basin_volumes_Å3": {"Zr": 15.2, "Ta": 18.5, "Ga": 17.5}}, "structure": {"cell": {"a": 7.076, "c": 3.482}, "sites": [["Zr", "2a", 0, 0, 0], ["Ta", "4h", 0.1743, 0.6743, 0.5], ["Ga", "4g", 0.3761, 0.8761, 0]], "relaxed_in": "r²SCAN", "starting_structure": "a calculated one from the Open Quantum Materials Database"}, "ground_state": {"method": "r²SCAN", "program": "our DFT code", "energy_above_hull_meV_per_atom": 110, "magnetic_order": "none"}, "run_times": {"this_property": ["Our DFT code, r²SCAN single point with Bader charges (10 atoms, 504 k-points): 54 s on 4 vCPUs (Intel Xeon)."]}}